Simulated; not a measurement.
{"formula": "CsOsTaO6", "space_group": "Imma", "property": "magnetic ground state among collinear orders", "method": {"name": "r²SCAN", "program": "dft", "known_error": "On oxides and halides that come out as metals without a U in our tests, it told rightly whether a magnet has a net moment or is an antiferromagnet in 25 of 44, and gave moments to 32 of 38 that have no magnetic order. Its competing phases and elements may have used any of our builds. Put on one zero, their energies agreed within 0.13 meV per atom in nine of ten, but about one magnetic run in fifty ended in another state."}, "notes": ["The moments are spins alone, and a site's is that within a sphere whose radius is about 0.4 of its atom's shortest bond. That holds only a third to three quarters of a 4d or 5d ion's spin.", "A label such as O1 counts that element's sites, in the structure's order.", "The values with spin–orbit coupling rest on a further run, with no atom moved and the spins started along c. All the others leave it out.", "The polarisation is averaged over about 0.1 eV.", "Without a U, r²SCAN can turn an insulating oxide or halide with moments into a metal.", "The magnetic orders were compared without spin–orbit coupling, which is strong on Os, and can change which is lowest.", "r²SCAN can give a metal moments that are too large, or that the real one lacks, and can choose the wrong order."], "caution": "Some of these results are doubtful; see the notes after them.", "values": {"magnetic_order": "ferromagnetic", "kind_of_order_is_decided_in_this_method": false, "net_moment_μB_per_formula_unit": 2.0, "magnetisation_T": 0.17, "site_moments_μB": {"Os": 0.85, "O1": 0.1, "O3": 0.11}, "spin_polarisation_at_fermi_level_percent": 100, "whole_band_gap_of_the_insulating_spin_eV": 2.04, "with_spin_orbit": {"sizes_of_spin_moments_μB": {"Os": 0.79}, "net_spin_moment_μB_per_formula_unit": 1.88}, "without_it_on_the_same_k_points": {"sizes_of_spin_moments_μB": {"Os": 0.85}, "net_spin_moment_μB_per_formula_unit": 2.0}, "list_of_orders": [{"order": "parallel spins", "energy_meV_per_magnetic_atom": 0}, {"order": "spins opposed in none of the Os–Os pairs at 3.61 Å and half at 6.36 Å", "energy_meV_per_magnetic_atom": 3.2}, {"order": "spins opposed in none of the Os–Os pairs at 3.61 Å and all at 6.36 Å", "energy_meV_per_magnetic_atom": 5.2}, {"order": "spins opposed in all of the Os–Os pairs at 3.61 Å and none at 6.36 Å", "energy_meV_per_magnetic_atom": 18.5}]}, "structure": {"cell": {"a": 7.23, "b": 7.381, "c": 10.348}, "sites": [["Cs", "4e", 0, 0.25, 0.6247], ["Os", "4c", 0.25, 0.25, 0.25], ["Ta", "4a", 0, 0, 0], ["O", "4e", 0, 0.25, 0.3118], ["O", "4e", 0, 0.25, 0.9357], ["O", "16j", 0.1923, 0.0686, 0.1268]], "relaxed_in": "r²SCAN", "starting_structure": "a calculated one from the Alexandria database"}, "ground_state": {"method": "r²SCAN", "program": "dft", "energy_above_hull_meV_per_atom": 7}, "notes_on_the_results": {"notes": ["By their coarse meshes of k-points, the list's energies can be several meV off.", "The magnetic order is undecided, since the lowest states are too close to rank with confidence. One of them has opposed spins and no net moment, and the values are for another. The pairs that O bridges at over 140° are Os–O–Os at 3.61 Å (141°).", "This is the lowest state found from 13 collinear starts. The list's distances and energies, per Os, are from rougher runs with fewer k-points, on the structure relaxed from parallel spins. With the two compared states relaxed and with the full k-points, the best other state (spins opposed in all of the pairs at 3.61 Å and none at 6.36 Å) lies 1.8 meV per Os higher. The list leaves out further states, from +20 up.", "It is a half-metal, with its gap in the minority spin."]}}